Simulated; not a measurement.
{"formula": "ScMgAu2Zn2", "space_group": "P-3m1", "property": "surface energy and work function", "of": {"face": "(1 0 -1 1)", "terminations": ["Sc, with Zn at 0.23 Å beneath it as cut", "Zn, with Au at 1.12 Å beneath it as cut"]}, "method": {"name": "r²SCAN on a slab", "program": "dft", "known_error": "In our r²SCAN tests, work functions were 0.2 eV too low on average and up to 0.7 (37 faces of 16 crystals), and five elements' mean surface energies within 21% of measurement; compounds' are untested."}, "notes": ["The surface stress is rough: in our test on one face of a metal, it went from 0.8 to 1.9 N/m with the mesh and the thickness.", "The cut breaks 12.4 Au–Zn (2.56 to 3.00 Å), 12.4 Mg–Zn (2.95 Å), 9.3 Sc–Au (2.99 Å), 9.3 Sc–Zn (3.03 Å), 6.2 Mg–Au (2.99 Å) and 3.1 Sc–Mg (3.08 Å) bonds per nm², for the two new faces together.", "The slab's two sides differ, so its energy and stress are their means, and any pair of numbers is in the order of the terminations.", "The slab is bare and stoichiometric. A learned potential (PET-OMat) chose its cut and starting positions, from which r²SCAN relaxed it, with its middle held. A reconstruction may have been missed, and no other thickness was tried.", "The values leave out spin–orbit coupling."], "structure": {"cell": {"a": 4.439, "c": 6.154}, "sites": [["Sc", "1a", 0, 0, 0], ["Mg", "1b", 0, 0, 0.5], ["Au", "2d", "1/3", "2/3", 0.2509], ["Zn", "2d", "1/3", "2/3", 0.7387]], "relaxed_in": "r²SCAN", "starting_structure": "a calculated one from the Alexandria database", "slab": {"atoms": 30, "thickness_A": 16.3, "surface_cell": {"a": 4.44, "b": 7.59, "gamma": 73.0}}}, "values": {"mean_surface_energy_J_per_m2": 1.29, "work_function_eV": [3.51, 3.79], "mean_tensile_surface_stress_averaged_over_directions_N_per_m": 0.8, "outer_atoms_move_out_from_slab_middle_A": [{"Sc": -0.43}, {"Zn": -0.43}]}, "ground_state": {"method": "r²SCAN", "program": "dft", "energy_above_hull_meV_per_atom": 5, "magnetic_order": "none"}, "notes_on_the_results": {"notes": ["Another cut of this face gives 1.27 J/m²."]}, "run_times": {"this_property": ["The learned potential PET-OMat, first guess at the structure, which DFT may not use (6 atoms): 9 s on 4 vCPUs (AMD EPYC).", "The learned potential PET-OMat, screening and relaxations of candidate slabs, 3 runs (at most 112 atoms): from 50 s (1 face) to 4.3 min (13 faces) on 16 vCPUs, summing to 5.9 min.", "r²SCAN relaxation in a fixed cell, 7 runs (cell with vacuum): from 20 s (18 atoms, 81 k-points, 4 steps) to 99 s (60 atoms, 27 k-points, 5 steps) on 16 vCPUs (AMD EPYC), summing to 7.0 min.", "r²SCAN single point, 10 runs: from 15 s (18 atoms, 169 k-points, cell with vacuum) to 90 s (60 atoms, 52 k-points, cell with vacuum) on 16 vCPUs (AMD EPYC), summing to 8.2 min.", "r²SCAN single point, 3 runs (6 atoms): from 32 s (1,859 k-points) to 2.2 min (2,080 k-points) on 4 vCPUs (Intel Xeon), summing to 4.9 min.", "Together these used 6.0 vCPU-hours.", "These runs were for 7 cuts of its faces together."]}}